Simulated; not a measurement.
{"material": "amorphous Ge₄₉S₅₁", "family": "selector and phase-change alloys", "design": {"base": "S", "second": "Ge", "second_percent": 49, "third": null, "third_percent": 0, "fourth": null, "fourth_percent": 0}, "nominal_atomic_percent": {"Ge": 49.0, "S": 51.0}, "method": "One cell of this glass, which learned potentials quenched from the melt and DFT then relaxed. One cell's values scatter about the glass's. The melts were cooled under a load, which was chosen to bring six trial glasses near their measured densities. So fast a quench leaves more disorder than a real glass has, and the composition may really crystallise or unmix. VASP then calculated the cells in r²SCAN+rVV10 at one k-point, without spin. A cell counts as relaxed if no force is over 0.15 eV/Å. A learned potential proposes how the ions follow a strain or a field, and directions in which it slides are pinned. That can leave one cell's modulus a fifth too high. The moduli are Voigt's averages, an upper bound. Neighbours are counted within 0.4 Å of the sum of their covalent radii but not across four-membered rings, and their means are over the atoms. The mean bond length averages each kind of bond's median. The formation energy is from the elements' crystals and molecules, whose runs had their own cutoff and k-meshes, with no correction. The electrons' responses are plain r²SCAN's. The spectrum is of independent electrons on a finer mesh, with the empty bands raised by HSE06's shift. Tauc's line is fitted where α is 100,000 to 400,000 per cm. The index is at 1550 nm, from that spectrum alone. The index leaves out the defects' absorption, below the Tauc gap or under 0.25 eV in r²SCAN. A nearly gapless cell's index can be a fifth from the others'.", "check_against_measurements": {"summary": "Against measurements on chalcogenide films and glasses, this method's mean error, and its root-mean-square error in a change, were: density 3% low and 4% (32 cases, and 1 with no value); Young's modulus 14% low and 20% (32 cases); index 7% high and 11% (18 cases); dielectric constant κ 4% high and 24% (8 cases, and 2 with no value); Tauc gap 22% low and 29% (27 cases). Over amorphous materials of all sorts, they were 1% high and 2% for 50 bond lengths, and 1% high and 13% for 53 coordination numbers. Between like materials the Tauc gap did no better than predicting no change. There were too few cases to judge dielectric constant κ. No formation energy or thermal conductivity was compared.", "properties": {"density": {"bar": "met", "least_change_taken_as_resolved": "10%"}, "Young's modulus": {"bar": "missed, with an error in a change of 20%, against a bar of 13% and 44% for predicting no change", "least_change_taken_as_resolved": "22%"}, "refractive index": {"bar": "missed, with an error in a change of 11%, against a bar of 3.5% and 22% for predicting no change", "least_change_taken_as_resolved": "13%"}, "mean bond length": {"bar": "missed, with an error in a change of 2.7% among films, against a bar of 2% and 22% for predicting no change", "least_change_taken_as_resolved": "4%"}, "mean coordination number": {"bar": "missed, with an error in a change of 13% (15% among films), against a bar of 10% and 69% for predicting no change", "least_change_taken_as_resolved": "17%"}}, "failed": {"Tauc gap, between like materials": "an error in a change of 29%, against a bar of 9% and 24% for predicting no change"}}, "atoms_in_the_cell": {"Ge": 49, "S": 51}, "density_g_per_cm3": 3.608, "youngs_modulus_gpa": 42.057, "mean_coordination": 2.98, "mean_bond_length_angstrom": 2.335, "formation_energy_ev_per_atom": -0.184, "static_dielectric_constant": 16.358, "refractive_index": 2.99, "tauc_gap_ev": 0.862, "bulk_modulus_gpa": 27.805, "shear_modulus_gpa": 16.851, "electronic_dielectric_constant": 8.515, "hse06_gap_between_levels_at_gamma_ev": 1.283, "failures": [], "structure_from_the_learned_potential": {"cubic_cell_side_angstrom": 13.433, "positions_angstrom": {"Ge": [[6.792, 9.578, 7.702], [9.362, 5.244, 3.621], [2.729, 11.067, 5.393], [0.223, 8.438, 0.829], [7.443, 12.434, 4.531], [7.798, 8.388, 5.691], [10.211, 6.289, 5.672], [13.031, 7.08, 9.25], [3.5, 0.83, 13.196], [3.62, 0.124, 8.836], [4.194, 13.325, 3.017], [1.074, 3.943, 10.981], [1.115, 6.988, 12.458], [12.12, 11.205, 3.503], [2.472, 2.157, 5.044], [6.97, 10.0, 11.673], [4.638, 9.221, 3.004], [12.27, 2.262, 6.244], [1.513, 6.227, 3.003], [10.74, 0.286, 5.969], [6.75, 11.176, 1.045], [4.566, 12.312, 6.731], [4.192, 6.524, 5.302], [1.244, 13.386, 7.75], [9.586, 3.894, 8.523], [10.032, 1.476, 11.324], [4.255, 12.691, 11.221], [10.831, 11.779, 7.562], [10.406, 12.484, 11.29], [5.231, 3.832, 1.131], [9.472, 6.498, 1.501], [10.32, 11.514, 0.078], [11.367, 8.29, 6.516], [12.499, 3.505, 2.436], [11.33, 4.472, 6.894], [6.011, 3.467, 6.382], [2.926, 4.122, 7.999], [2.832, 7.295, 10.618], [13.206, 0.864, 12.169], [8.956, 11.992, 9.289], [8.548, 4.544, 11.808], [7.848, 1.06, 8.311], [6.168, 5.959, 0.228], [12.573, 11.748, 1.115], [11.153, 8.336, 1.225], [4.636, 9.205, 10.67], [7.033, 4.538, 4.249], [3.143, 5.289, 1.295], [0.247, 10.548, 5.485]], "S": [[12.598, 6.716, 11.414], [4.183, 8.799, 5.333], [12.771, 5.815, 2.939], [4.858, 2.683, 12.708], [1.573, 8.029, 8.888], [5.569, 13.278, 1.315], [8.058, 2.357, 11.819], [12.615, 12.633, 10.811], [5.665, 6.304, 3.653], [1.507, 8.457, 2.683], [1.725, 1.646, 11.386], [3.249, 5.008, 10.304], [6.737, 5.778, 11.502], [6.811, 11.751, 6.867], [6.468, 12.223, 11.111], [10.731, 9.405, 3.165], [5.323, 0.301, 4.942], [8.398, 6.607, 6.977], [7.364, 3.59, 8.357], [3.075, 11.325, 3.131], [0.58, 10.466, 13.425], [10.133, 1.686, 9.022], [0.003, 0.357, 0.908], [3.12, 10.737, 11.337], [4.166, 7.027, 0.245], [11.811, 2.614, 12.077], [9.977, 5.197, 10.254], [1.348, 4.833, 13.279], [2.797, 1.579, 2.784], [8.677, 1.226, 6.081], [10.42, 3.294, 3.518], [0.037, 8.368, 5.817], [13.199, 11.431, 7.642], [8.683, 12.437, 1.251], [10.108, 10.147, 6.083], [4.933, 5.519, 7.193], [6.459, 2.902, 2.72], [8.251, 9.748, 9.482], [10.204, 9.377, 12.9], [7.51, 7.525, 1.142], [4.261, 2.26, 8.78], [4.662, 9.581, 8.411], [6.631, 10.472, 3.344], [2.171, 5.646, 5.072], [0.149, 1.859, 8.079], [9.682, 4.651, 0.287], [1.626, 13.346, 5.501], [13.12, 5.154, 8.093], [10.959, 13.116, 3.812], [11.316, 8.372, 8.753], [0.223, 2.81, 4.56]]}}, "structure_relaxed_by_dft": {"cubic_cell_side_angstrom": 13.371, "positions_angstrom": {"Ge": [[6.873, 9.572, 7.635], [9.272, 5.268, 3.635], [2.961, 10.217, 5.476], [0.218, 8.444, 0.814], [7.46, 12.483, 4.754], [7.607, 8.362, 5.524], [10.01, 6.405, 5.686], [12.915, 7.148, 9.18], [3.415, 0.745, 13.079], [3.547, 0.02, 8.674], [4.157, 13.119, 3.026], [0.978, 3.988, 10.916], [1.082, 6.99, 12.38], [12.017, 11.227, 3.551], [2.539, 2.172, 5.028], [6.94, 9.905, 11.619], [4.961, 9.129, 2.854], [12.239, 2.403, 6.225], [1.503, 6.219, 3.062], [10.748, 0.416, 5.909], [6.792, 11.15, 0.986], [4.342, 12.157, 6.555], [4.291, 6.326, 5.276], [1.217, 0.043, 7.638], [9.502, 3.923, 8.481], [9.974, 1.492, 11.282], [4.189, 12.605, 11.057], [10.92, 11.879, 7.554], [10.365, 12.447, 11.225], [5.224, 3.657, 1.107], [9.416, 6.478, 1.5], [10.29, 11.513, 0.075], [11.181, 8.443, 6.448], [12.482, 3.53, 2.509], [11.225, 4.593, 6.859], [6.038, 3.227, 6.374], [2.83, 3.903, 7.821], [2.784, 7.226, 10.552], [13.142, 0.921, 12.144], [8.964, 11.96, 9.201], [8.453, 4.531, 11.737], [7.814, 1.023, 8.381], [6.098, 5.88, 0.27], [12.501, 11.739, 1.167], [11.099, 8.331, 1.214], [4.619, 9.101, 10.623], [7.009, 4.285, 4.195], [3.098, 5.129, 1.351], [0.403, 10.646, 5.368]], "S": [[12.478, 6.76, 11.347], [5.07, 8.47, 5.244], [12.685, 5.85, 3.026], [4.78, 2.596, 12.6], [1.53, 8.085, 8.874], [5.455, 13.136, 1.244], [7.968, 2.325, 11.735], [12.589, 12.64, 10.764], [5.361, 5.708, 3.463], [1.576, 8.413, 2.612], [1.694, 1.709, 11.31], [3.13, 4.963, 10.159], [6.652, 5.783, 11.462], [6.632, 11.794, 7.001], [6.422, 12.122, 11.068], [10.587, 9.438, 3.096], [5.242, 0.283, 4.96], [8.096, 6.517, 6.878], [7.302, 3.552, 8.411], [3.241, 11.03, 3.254], [0.574, 10.487, 0.003], [10.133, 1.748, 8.993], [0.019, 0.411, 0.937], [3.064, 10.656, 11.186], [4.089, 6.903, 0.306], [11.687, 2.631, 12.144], [9.914, 5.22, 10.229], [1.243, 4.843, 13.255], [2.812, 1.505, 2.754], [8.63, 1.258, 6.095], [10.365, 3.315, 3.559], [13.243, 8.456, 5.718], [13.269, 11.443, 7.611], [8.623, 12.56, 1.09], [10.072, 10.373, 6.042], [4.916, 5.261, 7.134], [6.58, 2.668, 2.585], [8.311, 9.714, 9.431], [10.109, 9.372, 12.839], [7.413, 7.485, 1.193], [4.193, 2.174, 8.742], [4.77, 9.157, 8.333], [6.811, 10.472, 3.28], [2.11, 6.08, 5.242], [0.121, 1.935, 8.097], [9.421, 4.546, 0.367], [1.672, 0.02, 5.442], [13.038, 5.212, 8.053], [10.812, 13.173, 3.754], [11.151, 8.381, 8.704], [0.333, 3.068, 4.655]]}}, "run_times": ["melt and quench on a learned NEP in LAMMPS, and an anneal on PET-MAD-S 1.6, 6 runs (100 atoms): 829 to 928 s each on 4 vCPUs (Intel Xeon).", "r²SCAN+rVV10 relaxation in VASP, 6 runs (100 atoms): 353 to 1,541 s each on 16 vCPUs (AMD EPYC, Intel Xeon).", "r²SCAN response to a field in VASP, 4 runs (100 atoms): 1,248 to 2,606 s each on 16 vCPUs (AMD EPYC, Intel Xeon).", "r²SCAN+rVV10 force constants in VASP, 4 runs (100 atoms): 432 to 709 s each on 16 vCPUs (AMD EPYC, Intel Xeon).", "r²SCAN+rVV10 elastic constants in VASP, 6 runs (100 atoms): 592 to 1,098 s each on 16 vCPUs (AMD EPYC, Intel Xeon).", "HSE06 levels in VASP, 4 runs (100 atoms): 120 to 210 s each on 16 vCPUs (AMD EPYC, Intel Xeon).", "r²SCAN optical spectrum in VASP, 4 runs (100 atoms): 342 to 619 s each on 16 vCPUs (AMD EPYC, Intel Xeon)."]}